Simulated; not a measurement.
{"material": "amorphous SiO₂/largely crystalline HfO₂ with an oxide layer of 75% P and 25% Pa", "family": "dipole layers between amorphous silica and largely crystalline hafnia", "design": {"dopant": "P", "codopant": "Pa", "share": 25}, "added_cations_1e14_per_cm2": {"P": 5.44, "Pa": 1.81}, "method": "Learned potentials made this structure. NEP89 quenched the two films, and PET-MAD relaxed them, and then, with every mass set to 25 u, melted the middle of the stack at 5000 K, held it at 3200 K for 4.5 ps, cooled it to 1400 K in 9 ps and then to 100 K, and relaxed it. r²SCAN at 500 eV (PAW, Γ point, dipole correction) then relaxed it for up to 12 steps, towards 0.12 eV/Å. Atoms tagged 0 stayed where the potentials put them, and those tagged 2 moved as one body. The undoped stacks' and crystalline oxides' values were calculated beforehand in the DFT code, with the same PAW files. A threshold shift is the vacuum step of a blank, which is the same stack with a layer of HfO₂, less this stack's. In trials with P alone, no chain of bonds joined the silica to the hafnia in 3 of 16 cells. The shift of such a cell is that of two separate faces with the oxide between them, and not of a bonded gate stack.", "check_against_measurements": "This method missed its check: for six elements, differences between mean shifts were 0.32 V off, where 0.25 was allowed and predicting no change gives 0.44. That supports a large change's direction, and not its size. The other quantities are unchecked. No measured shift was compared for P. No measured shift was compared for Pa.", "limits": "There is no silicon channel, gate metal or fixed charge, and the layer was put at the interface by hand. The potentials have no explicit long-range electrostatics. PET-MAD's energies favour large dipoles more than r²SCAN's do, so it probably exaggerates differences between layers. The slab's free faces can set its gap. The melt's height is fixed by an assumed volume for each oxide, which the added thickness mostly repeats.", "note": "This is one small glass. Its step scatters from glass to glass by 0.6 to 1.2 V, depending on the layer, so only the mean of many is a prediction. A state's shares are as the DFT code divides it among the atoms, and another division would give other shares.", "zero_of_the_shifts": "The blank only adds HfO₂ to HfO₂, which should shift nothing, yet its vacuum step lies 0.26 ± 0.05 V from that of the stack with no layer, for an unknown cause. So the zero of these shifts is unsure by about that much, and those from the blank were mostly more negative than the measured ones.", "threshold_shift_of_all_cells_V": {"mean": -0.594, "standard_error": 0.094, "cells": 126, "mean_from_the_stack_with_no_layer": -0.326}, "r2SCAN": {"vacuum_step_hafnia_less_silica_eV": -2.28, "slab_gap_eV": 2.998, "highest_filled_state_shares": {"Si": 0.01, "O": 0.95, "Hf": 0.02, "P": 0.01, "Pa": 0.02}, "lowest_empty_state_shares": {"Si": 0.0, "O": 0.09, "Hf": 0.0, "P": 0.0, "Pa": 0.91}, "threshold_shift_V": 0.305, "largest_force_left_eV_per_angstrom": 0.093, "dopants": {"P": {"effective_coordination_number": 3.89, "oxygen_bond_angstrom": 1.536, "share_of_its_oxygens_on_Si": 0.05, "share_of_its_oxygens_on_Hf": 0.64}, "Pa": {"effective_coordination_number": 5.48, "oxygen_bond_angstrom": 2.17, "share_of_its_oxygens_on_Si": 0.15, "share_of_its_oxygens_on_Hf": 0.54}}, "Si_O_Si_bridges": 46, "oxygens_on_one_Si": 4, "O_O_bonds": 0}, "structure_from_the_learned_potentials": {"cell_angstrom": [10.5, 10.5, 30.0], "elements": "Si Si O O O Si O Si Si O O Si O O Si O O O O O O Si O O Si Si Si Si O O O Si O O O O Si O Si O O O O O Si O O O Si O O Si O Si O O Si O O O Si O Si O O O O O Si O Si O O O O Hf O Hf O Hf O O Hf O Hf Hf O O Hf O O O Hf O Hf O Hf O O O Hf O Hf O Hf Hf O Hf O O O O O O O O O O O O Hf O O O O Hf Hf O O Hf O O O Hf Hf Hf O Hf O O Hf O O O O O O P O O P O O O O Pa Pa O O P O O O O O P P O O P O O", "tags": "0110110001000111101101101011110110011101111111001001001110100000110001002121111122221222211212122111112211122121112121212212121212222122211122111111111111111111111111111111", "positions_angstrom": [[5.265, 9.789, 6.108], [7.581, 5.755, 9.128], [0.729, 5.513, 11.066], [4.364, 3.748, 6.513], [8.69, 5.326, 10.248], [2.0, 3.271, 13.991], [2.082, 4.79, 7.164], [4.171, 7.804, 8.122], [0.012, 1.104, 6.835], [3.479, 9.451, 11.804], [4.382, 6.175, 7.841], [0.307, 8.926, 5.844], [2.952, 1.602, 7.318], [9.783, 1.49, 13.18], [9.334, 8.522, 11.187], [8.287, 3.586, 13.066], [6.742, 5.476, 12.236], [5.263, 8.869, 7.486], [10.058, 3.255, 11.158], [9.395, 10.102, 11.484], [6.665, 4.502, 8.634], [3.916, 7.989, 11.31], [1.795, 2.931, 9.059], [0.81, 10.486, 5.947], [10.424, 0.132, 12.627], [8.231, 9.89, 6.081], [1.193, 6.749, 12.02], [6.733, 6.942, 11.566], [0.846, 6.718, 13.624], [1.392, 0.503, 12.027], [0.596, 0.721, 8.333], [6.922, 3.866, 12.249], [0.478, 3.73, 13.642], [3.448, 6.298, 5.472], [4.139, 8.991, 5.182], [8.086, 7.782, 11.931], [2.865, 0.362, 11.385], [6.961, 3.125, 10.763], [2.056, 1.378, 8.651], [2.782, 6.939, 11.786], [9.204, 8.286, 9.625], [0.393, 5.597, 16.237], [6.629, 6.78, 9.945], [5.547, 3.282, 12.908], [10.144, 4.613, 10.268], [3.934, 1.485, 11.82], [1.498, 8.148, 5.053], [10.365, 4.466, 8.64], [9.787, 3.036, 12.762], [6.758, 9.815, 5.422], [2.825, 8.132, 7.263], [5.855, 3.429, 9.582], [8.307, 6.558, 7.933], [2.994, 7.885, 5.656], [4.002, 8.015, 9.691], [2.765, 0.479, 9.763], [4.218, 3.068, 11.979], [8.932, 0.849, 6.472], [0.333, 8.008, 11.503], [9.318, 9.075, 5.154], [3.603, 5.219, 6.733], [0.397, 2.699, 6.725], [4.455, 2.186, 7.12], [5.073, 0.924, 6.283], [4.536, 3.781, 10.519], [2.879, 3.644, 12.67], [5.297, 2.321, 8.519], [10.45, 8.149, 7.262], [1.056, 3.74, 7.833], [5.358, 7.683, 11.972], [9.045, 8.014, 8.092], [8.076, 9.159, 7.514], [2.134, 5.735, 24.888], [1.804, 7.67, 17.37], [9.129, 5.735, 24.884], [2.375, 0.557, 16.185], [2.054, 4.578, 21.175], [4.036, 5.809, 20.856], [0.462, 2.354, 19.062], [7.483, 0.603, 20.871], [9.122, 2.925, 24.944], [2.128, 0.484, 24.894], [0.38, 1.776, 24.522], [0.384, 0.523, 22.938], [8.623, 3.294, 19.48], [9.136, 9.614, 23.424], [9.134, 0.486, 24.895], [0.38, 3.249, 23.135], [3.881, 7.024, 24.52], [4.005, 7.414, 18.147], [9.156, 6.996, 20.941], [5.631, 8.174, 24.947], [7.291, 5.866, 20.753], [5.627, 0.484, 24.88], [2.392, 8.71, 19.152], [7.389, 0.517, 22.938], [2.132, 4.362, 23.416], [0.548, 8.038, 19.727], [7.386, 7.142, 19.155], [9.3, 4.366, 17.812], [5.531, 3.222, 18.595], [5.648, 10.479, 21.429], [9.127, 4.36, 23.418], [7.367, 5.771, 22.938], [0.609, 6.233, 20.79], [3.792, 0.495, 20.809], [9.168, 1.879, 20.933], [5.624, 4.364, 23.42], [2.134, 2.926, 24.944], [7.0, 4.538, 19.138], [2.131, 8.177, 24.946], [0.723, 5.323, 18.913], [4.78, 3.993, 16.724], [7.251, 9.699, 19.455], [7.386, 8.495, 23.135], [6.865, 2.182, 19.818], [5.627, 5.732, 24.898], [9.206, 9.856, 21.28], [3.869, 0.515, 22.932], [1.72, 9.368, 15.486], [5.632, 9.606, 23.417], [5.624, 2.925, 24.944], [2.006, 9.882, 21.134], [3.882, 8.491, 23.127], [2.475, 7.08, 20.688], [3.876, 1.775, 24.514], [2.366, 3.27, 19.559], [3.878, 3.239, 23.119], [5.676, 4.63, 21.403], [7.381, 7.024, 24.522], [0.384, 8.495, 23.125], [0.386, 5.772, 22.933], [7.374, 3.245, 23.125], [0.377, 0.814, 20.894], [0.384, 7.028, 24.516], [2.133, 9.612, 23.418], [3.886, 5.768, 22.936], [5.753, 8.376, 18.849], [4.102, 2.039, 19.508], [2.553, 3.048, 17.374], [7.377, 1.778, 24.516], [9.136, 8.174, 24.947], [2.101, 1.897, 21.006], [8.98, 4.516, 21.085], [2.776, 4.226, 15.121], [2.109, 1.802, 14.601], [6.142, 1.824, 17.174], [3.286, 4.128, 16.556], [8.314, 8.241, 15.007], [9.606, 6.91, 17.738], [5.655, 0.485, 16.641], [10.404, 9.486, 13.778], [6.854, 10.3, 15.794], [5.502, 7.107, 20.61], [10.429, 0.024, 18.982], [0.2, 7.983, 15.203], [9.061, 8.473, 19.261], [0.444, 1.188, 16.738], [3.624, 7.238, 15.555], [10.267, 5.522, 17.612], [4.423, 0.663, 15.758], [2.457, 10.416, 18.131], [4.164, 9.26, 19.896], [3.993, 4.519, 19.309], [5.28, 10.076, 17.779], [3.126, 7.002, 16.902], [10.273, 1.293, 18.06], [6.684, 8.098, 16.95], [8.888, 9.398, 17.058], [7.682, 8.948, 16.191], [2.839, 5.474, 17.21], [8.829, 1.712, 18.047]]}, "structure_after_r2SCAN": {"cell_angstrom": [10.5, 10.5, 30.0], "elements": "Si Si O O O Si O Si Si O O Si O O Si O O O O O O Si O O Si Si Si Si O O O Si O O O O Si O Si O O O O O Si O O O Si O O Si O Si O O Si O O O Si O Si O O O O O Si O Si O O O O Hf O Hf O Hf O O Hf O Hf Hf O O Hf O O O Hf O Hf O Hf O O O Hf O Hf O Hf Hf O Hf O O O O O O O O O O O O Hf O O O O Hf Hf O O Hf O O O Hf Hf Hf O Hf O O Hf O O O O O O P O O P O O O O Pa Pa O O P O O O O O P P O O P O O", "tags": "0110110001000111101101101011110110011101111111001001001110100000110001002121111122221222211212122111112211122121112121212212121212222122211122111111111111111111111111111111", "positions_angstrom": [[5.265, 9.789, 6.108], [7.57, 5.763, 9.121], [0.684, 5.572, 11.076], [4.364, 3.748, 6.513], [8.672, 5.336, 10.245], [1.999, 3.439, 13.933], [2.082, 4.79, 7.164], [4.171, 7.804, 8.122], [0.012, 1.104, 6.835], [3.47, 9.5, 11.817], [4.382, 6.175, 7.841], [0.307, 8.926, 5.844], [2.952, 1.602, 7.318], [9.793, 1.549, 13.175], [9.302, 8.57, 11.17], [8.268, 3.626, 13.054], [6.73, 5.514, 12.214], [5.263, 8.869, 7.486], [10.059, 3.286, 11.152], [9.344, 10.157, 11.465], [6.665, 4.502, 8.634], [3.899, 8.039, 11.302], [1.793, 2.929, 9.06], [0.81, 10.486, 5.947], [10.407, 0.204, 12.564], [8.231, 9.89, 6.081], [1.166, 6.821, 11.995], [6.712, 6.976, 11.542], [0.834, 6.851, 13.61], [1.368, 0.561, 11.966], [0.596, 0.721, 8.333], [6.898, 3.904, 12.24], [0.451, 3.828, 13.622], [3.448, 6.298, 5.472], [4.139, 8.991, 5.182], [8.06, 7.824, 11.915], [2.862, 0.408, 11.37], [6.94, 3.133, 10.769], [2.056, 1.378, 8.651], [2.754, 6.995, 11.768], [9.19, 8.304, 9.62], [0.449, 5.817, 16.182], [6.615, 6.799, 9.925], [5.512, 3.339, 12.897], [10.133, 4.644, 10.259], [3.885, 1.559, 11.832], [1.498, 8.148, 5.053], [10.365, 4.466, 8.64], [9.772, 3.097, 12.751], [6.758, 9.815, 5.422], [2.825, 8.132, 7.263], [5.851, 3.434, 9.573], [8.307, 6.558, 7.933], [2.994, 7.885, 5.656], [3.987, 8.049, 9.686], [2.791, 0.491, 9.752], [4.193, 3.138, 11.952], [8.932, 0.849, 6.472], [0.312, 8.081, 11.477], [9.318, 9.075, 5.154], [3.603, 5.219, 6.733], [0.397, 2.699, 6.725], [4.455, 2.186, 7.12], [5.073, 0.924, 6.283], [4.529, 3.821, 10.488], [2.859, 3.779, 12.6], [5.297, 2.321, 8.519], [10.45, 8.149, 7.262], [1.056, 3.74, 7.833], [5.341, 7.719, 11.958], [9.045, 8.014, 8.092], [8.076, 9.159, 7.514], [2.183, 6.021, 24.812], [1.825, 7.9, 17.334], [9.179, 6.021, 24.808], [2.414, 0.774, 16.141], [2.103, 4.84, 21.109], [4.086, 6.065, 20.778], [0.502, 2.604, 18.999], [7.526, 0.864, 20.788], [9.172, 3.212, 24.868], [2.178, 0.771, 24.818], [0.43, 2.063, 24.446], [0.434, 0.809, 22.862], [8.669, 3.538, 19.408], [9.185, 9.9, 23.348], [9.184, 0.772, 24.819], [0.429, 3.535, 23.059], [3.931, 7.311, 24.444], [4.061, 7.684, 18.037], [9.198, 7.252, 20.866], [5.68, 8.461, 24.871], [7.344, 6.117, 20.671], [5.676, 0.77, 24.804], [2.43, 8.956, 19.101], [7.439, 0.804, 22.862], [2.182, 4.648, 23.34], [0.581, 8.277, 19.668], [7.447, 7.406, 19.104], [9.354, 4.592, 17.741], [5.576, 3.484, 18.507], [5.692, 10.771, 21.346], [9.176, 4.646, 23.342], [7.417, 6.057, 22.862], [0.646, 6.483, 20.718], [3.841, 0.756, 20.709], [9.216, 2.137, 20.87], [5.674, 4.651, 23.344], [2.183, 3.213, 24.868], [7.058, 4.793, 19.06], [2.181, 8.463, 24.87], [0.786, 5.541, 18.846], [4.794, 4.214, 16.623], [7.308, 9.933, 19.402], [7.435, 8.781, 23.059], [6.913, 2.432, 19.728], [5.676, 6.019, 24.822], [9.257, 10.116, 21.195], [3.919, 0.802, 22.856], [1.644, 9.617, 15.503], [5.682, 9.892, 23.341], [5.673, 3.211, 24.868], [2.048, 10.141, 21.059], [3.932, 8.778, 23.051], [2.527, 7.326, 20.611], [3.926, 2.062, 24.438], [2.412, 3.539, 19.482], [3.928, 3.525, 23.043], [5.728, 4.884, 21.327], [7.43, 7.31, 24.446], [0.434, 8.781, 23.049], [0.435, 6.058, 22.857], [7.423, 3.531, 23.049], [0.429, 1.078, 20.817], [0.434, 7.315, 24.44], [2.182, 9.899, 23.342], [3.935, 6.054, 22.86], [5.794, 8.631, 18.785], [4.16, 2.308, 19.423], [2.565, 3.309, 17.309], [7.426, 2.065, 24.44], [9.186, 8.461, 24.871], [2.152, 2.158, 20.923], [9.053, 4.776, 21.004], [2.761, 4.438, 15.043], [2.161, 1.984, 14.556], [6.183, 2.081, 17.087], [3.304, 4.369, 16.468], [8.372, 8.475, 14.973], [9.662, 7.131, 17.688], [5.705, 0.732, 16.58], [10.444, 9.537, 13.698], [6.91, 10.541, 15.741], [5.551, 7.35, 20.534], [10.478, 0.268, 18.907], [0.246, 8.136, 15.168], [9.104, 8.721, 19.198], [0.496, 1.46, 16.68], [3.563, 7.539, 15.457], [10.323, 5.744, 17.557], [4.465, 0.854, 15.701], [2.521, 10.672, 18.097], [4.212, 9.493, 19.85], [4.041, 4.784, 19.225], [5.348, 10.346, 17.745], [3.146, 7.266, 16.826], [10.318, 1.547, 17.998], [6.741, 8.349, 16.903], [8.948, 9.638, 17.007], [7.736, 9.197, 16.142], [2.9, 5.732, 17.114], [8.871, 1.946, 17.993]]}, "run_times": ["melt and quench of 2 cells with the learned potential PET-MAD, 64 runs (172 atoms): 2,131 to 17,304 s each on 4 vCPUs (AMD EPYC, Intel Xeon).", "r²SCAN relaxation, 128 runs (172 atoms): 285 to 2,963 s each on 16 vCPUs (AMD EPYC, Intel Xeon).", "HSE06 single point, 4 runs (172 atoms): 396 to 627 s each on 16 vCPUs (AMD EPYC)."]}